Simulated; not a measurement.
{"material": "amorphous SiO₂/largely crystalline HfO₂ with an oxide layer of 75% Zr and 25% Ca", "family": "dipole layers between amorphous silica and largely crystalline hafnia", "design": {"dopant": "Zr", "codopant": "Ca", "share": 25}, "added_cations_1e14_per_cm2": {"Ca": 1.81, "Zr": 5.44}, "method": "Learned potentials made this structure. NEP89 quenched the two films, and PET-MAD relaxed them, and then, with every mass set to 25 u, melted the middle of the stack at 5000 K, held it at 3200 K for 4.5 ps, cooled it to 1400 K in 9 ps and then to 100 K, and relaxed it. r²SCAN at 500 eV (PAW, Γ point, dipole correction) then relaxed it for up to 12 steps, towards 0.12 eV/Å. Atoms tagged 0 stayed where the potentials put them, and those tagged 2 moved as one body. The undoped stacks' and crystalline oxides' values were calculated beforehand in the DFT code, with the same PAW files. A threshold shift is the vacuum step of a blank, which is the same stack with a layer of HfO₂, less this stack's.", "check_against_measurements": "This method missed its check: for six elements, differences between mean shifts were 0.32 V off, where 0.25 was allowed and predicting no change gives 0.44. That supports a large change's direction, and not its size. The other quantities are unchecked. No measured shift was compared for Ca. No measured shift was compared for Zr.", "limits": "There is no silicon channel, gate metal or fixed charge, and the layer was put at the interface by hand. The potentials have no explicit long-range electrostatics. PET-MAD's energies favour large dipoles more than r²SCAN's do, so it probably exaggerates differences between layers. The slab's free faces can set its gap. The melt's height is fixed by an assumed volume for each oxide, which the added thickness mostly repeats.", "note": "This is one small glass. Its step scatters from glass to glass by 0.6 to 1.2 V, depending on the layer, so only the mean of many is a prediction. A state's shares are as the DFT code divides it among the atoms, and another division would give other shares.", "zero_of_the_shifts": "The blank only adds HfO₂ to HfO₂, which should shift nothing, yet its vacuum step lies 0.26 ± 0.05 V from that of the stack with no layer, for an unknown cause. So the zero of these shifts is unsure by about that much, and those from the blank were mostly more negative than the measured ones.", "threshold_shift_of_all_cells_V": {"mean": -0.308, "standard_error": 0.065, "cells": 126, "mean_from_the_stack_with_no_layer": -0.053}, "r2SCAN": {"vacuum_step_hafnia_less_silica_eV": -1.72, "slab_gap_eV": 4.217, "highest_filled_state_shares": {"O": 0.96, "Si": 0.03, "Hf": 0.0, "Ca": 0.0, "Zr": 0.01}, "lowest_empty_state_shares": {"O": 0.31, "Si": 0.01, "Hf": 0.04, "Ca": 0.0, "Zr": 0.64}, "threshold_shift_V": 0.355, "largest_force_left_eV_per_angstrom": 0.084, "dopants": {"Ca": {"effective_coordination_number": 4.5, "oxygen_bond_angstrom": 2.287, "share_of_its_oxygens_on_Si": 0.67, "share_of_its_oxygens_on_Hf": 0.44}, "Zr": {"effective_coordination_number": 5.45, "oxygen_bond_angstrom": 2.083, "share_of_its_oxygens_on_Si": 0.43, "share_of_its_oxygens_on_Hf": 0.57}}, "Si_O_Si_bridges": 39, "oxygens_on_one_Si": 18, "O_O_bonds": 0}, "structure_from_the_learned_potentials": {"cell_angstrom": [10.5, 10.5, 29.0], "elements": "O O O O O Si Si O Si Si Si Si O O O O O O Si O O O Si O Si Si O Si Si O O O O O O Si O O O O Si O O O O Si Si Si O O O Si Si Si O O O O O O O Si O O O Si O O Si Si O O Hf O O O Hf Hf O O O O Hf O O Hf O O Hf O Hf O O O Hf O O O O O Hf Hf O O O O O O O Hf O O O O O O O Hf Hf Hf Hf O O O O O Hf O O Hf Hf O O Hf Hf O O Hf Hf O Hf Hf O O Ca O Zr O O O O O Zr O O Zr Zr O O O O Zr Zr O O Ca", "tags": "0001110111010010110000111011001110100011000101001010110000100111100011111221121121211121112222111222211222222112111211222111222222121121121112211111111111111111111111", "positions_angstrom": [[0.65, 7.372, 8.594], [7.923, 1.244, 8.822], [8.606, 9.774, 5.809], [1.751, 1.501, 14.609], [5.206, 10.159, 12.08], [7.508, 7.012, 10.006], [7.054, 9.508, 6.252], [6.393, 7.835, 10.794], [8.161, 2.807, 9.14], [6.285, 4.424, 10.776], [3.577, 5.791, 7.184], [4.018, 8.993, 15.325], [9.646, 9.429, 8.117], [1.666, 3.479, 5.257], [8.967, 7.713, 10.115], [0.365, 2.667, 7.356], [3.265, 2.802, 16.152], [3.697, 7.323, 10.643], [6.63, 6.561, 6.987], [2.725, 1.775, 6.879], [2.504, 6.864, 6.585], [7.392, 6.573, 8.432], [9.698, 2.183, 11.484], [0.45, 1.194, 11.204], [6.922, 8.582, 15.1], [6.426, 0.661, 8.56], [5.32, 0.32, 9.657], [9.784, 3.592, 14.122], [10.016, 9.482, 6.549], [9.395, 3.806, 5.485], [9.436, 3.011, 10.09], [7.476, 5.571, 10.863], [1.665, 6.574, 18.292], [0.58, 0.2, 6.366], [5.681, 1.566, 14.226], [1.262, 1.297, 7.369], [8.175, 3.65, 7.798], [7.003, 2.709, 5.558], [6.77, 3.168, 9.902], [4.966, 5.05, 10.147], [0.353, 3.848, 6.209], [1.536, 0.612, 8.797], [5.041, 6.431, 7.276], [2.845, 10.494, 10.887], [3.737, 4.37, 6.439], [3.033, 5.339, 12.967], [5.783, 1.675, 5.868], [3.136, 2.977, 5.874], [10.204, 3.249, 12.598], [4.432, 2.27, 5.14], [4.594, 2.021, 11.417], [7.929, 3.869, 6.211], [3.486, 5.78, 10.161], [1.329, 0.163, 10.334], [6.676, 9.743, 7.825], [6.801, 7.912, 6.082], [5.627, 1.62, 7.502], [6.175, 0.134, 5.426], [4.515, 6.067, 13.002], [0.434, 5.36, 6.826], [0.163, 8.031, 6.132], [10.168, 8.437, 9.31], [0.547, 9.255, 10.385], [6.308, 3.843, 12.308], [1.903, 6.25, 13.735], [0.928, 6.899, 7.038], [2.892, 5.455, 8.616], [7.207, 5.324, 6.1], [4.368, 0.503, 10.954], [2.136, 3.037, 14.863], [2.646, 5.079, 11.384], [2.992, 3.894, 13.78], [8.552, 10.297, 19.723], [1.54, 0.159, 21.847], [10.284, 8.264, 23.857], [5.048, 6.49, 18.213], [3.391, 7.748, 18.456], [3.287, 1.576, 22.33], [5.051, 3.706, 18.252], [6.685, 1.3, 20.162], [6.788, 0.206, 23.801], [8.591, 3.724, 18.032], [10.285, 6.824, 22.333], [1.419, 9.156, 17.861], [6.705, 2.074, 16.522], [8.572, 5.112, 19.789], [5.035, 7.939, 22.043], [3.238, 9.252, 19.861], [1.552, 10.377, 19.687], [8.392, 1.18, 18.241], [5.036, 9.412, 23.432], [8.547, 5.41, 21.847], [3.286, 0.207, 23.803], [8.533, 7.936, 22.045], [10.304, 2.527, 18.471], [6.805, 9.266, 19.939], [4.903, 1.2, 18.107], [6.782, 8.265, 23.86], [5.036, 2.69, 22.04], [6.788, 5.455, 23.802], [5.036, 4.162, 23.43], [1.515, 5.18, 19.744], [8.568, 8.968, 18.13], [10.289, 5.456, 23.807], [3.286, 5.457, 23.805], [3.287, 8.266, 23.857], [8.547, 0.159, 21.847], [1.538, 5.409, 21.848], [10.288, 0.204, 23.805], [1.379, 0.232, 16.144], [6.848, 4.041, 19.982], [8.536, 2.688, 22.045], [3.358, 6.572, 20.191], [10.321, 6.549, 20.153], [8.871, 4.916, 14.243], [1.536, 7.937, 22.046], [3.655, 8.614, 13.834], [1.486, 7.409, 15.263], [3.285, 6.827, 22.332], [6.784, 6.826, 22.333], [1.536, 9.412, 23.432], [8.859, 2.351, 14.64], [3.261, 4.076, 20.01], [8.533, 6.462, 18.326], [5.041, 0.163, 21.846], [10.288, 3.015, 23.854], [8.537, 9.411, 23.432], [6.784, 3.016, 23.856], [1.539, 2.687, 22.043], [1.539, 4.161, 23.432], [6.794, 7.785, 18.426], [3.288, 3.015, 23.856], [5.087, 8.977, 18.179], [5.064, 5.186, 19.744], [6.785, 1.578, 22.331], [6.763, 6.573, 20.166], [1.729, 1.2, 18.133], [8.54, 4.161, 23.431], [5.029, 10.37, 19.705], [10.326, 1.299, 20.086], [6.767, 2.57, 18.567], [10.288, 1.574, 22.33], [5.037, 5.412, 21.846], [1.465, 3.726, 18.199], [7.009, 5.74, 13.291], [7.126, 7.419, 16.229], [10.31, 7.767, 18.395], [3.424, 10.398, 15.966], [5.567, 9.444, 15.546], [8.278, 1.5, 11.908], [3.295, 7.804, 16.243], [0.662, 3.79, 15.06], [6.322, 1.785, 12.415], [10.266, 4.0, 19.979], [8.035, 9.773, 15.165], [4.873, 8.051, 12.153], [8.382, 1.034, 16.005], [10.265, 1.334, 16.643], [10.345, 9.255, 19.925], [0.918, 9.232, 14.987], [6.595, 7.925, 13.654], [3.248, 2.675, 18.563], [4.836, 1.453, 15.956], [3.298, 1.312, 20.176], [10.437, 6.978, 16.371], [8.7, 5.601, 16.332]]}, "structure_after_r2SCAN": {"cell_angstrom": [10.5, 10.5, 29.0], "elements": "O O O O O Si Si O Si Si Si Si O O O O O O Si O O O Si O Si Si O Si Si O O O O O O Si O O O O Si O O O O Si Si Si O O O Si Si Si O O O O O O O Si O O O Si O O Si Si O O Hf O O O Hf Hf O O O O Hf O O Hf O O Hf O Hf O O O Hf O O O O O Hf Hf O O O O O O O Hf O O O O O O O Hf Hf Hf Hf O O O O O Hf O O Hf Hf O O Hf Hf O O Hf Hf O Hf Hf O O Ca O Zr O O O O O Zr O O Zr Zr O O O O Zr Zr O O Ca", "tags": "0001110111010010110000111011001110100011000101001010110000100111100011111221121121211121112222111222211222222112111211222111222222121121121112211111111111111111111111", "positions_angstrom": [[0.65, 7.372, 8.594], [7.923, 1.244, 8.822], [8.606, 9.774, 5.809], [1.886, 1.618, 14.545], [5.255, 10.224, 12.071], [7.552, 7.026, 9.986], [7.054, 9.508, 6.252], [6.452, 7.848, 10.797], [8.186, 2.804, 9.138], [6.318, 4.46, 10.77], [3.577, 5.791, 7.184], [4.121, 9.131, 15.281], [9.646, 9.429, 8.117], [1.666, 3.479, 5.257], [8.999, 7.732, 10.114], [0.365, 2.667, 7.356], [3.387, 2.932, 16.104], [3.751, 7.369, 10.592], [6.63, 6.561, 6.987], [2.725, 1.775, 6.879], [2.504, 6.864, 6.585], [7.392, 6.573, 8.432], [9.775, 2.253, 11.464], [0.502, 1.228, 11.213], [7.028, 8.728, 15.039], [6.426, 0.661, 8.56], [5.332, 0.348, 9.668], [9.911, 3.738, 14.054], [10.016, 9.482, 6.549], [9.395, 3.806, 5.485], [9.487, 3.023, 10.044], [7.533, 5.582, 10.825], [1.814, 6.742, 18.222], [0.58, 0.2, 6.366], [5.823, 1.635, 14.186], [1.262, 1.297, 7.369], [8.175, 3.65, 7.798], [7.003, 2.709, 5.558], [6.815, 3.169, 9.948], [5.01, 5.079, 10.113], [0.353, 3.848, 6.209], [1.536, 0.612, 8.797], [5.041, 6.431, 7.276], [2.876, 10.528, 10.895], [3.737, 4.37, 6.439], [3.125, 5.431, 12.935], [5.783, 1.675, 5.868], [3.136, 2.977, 5.874], [10.306, 3.359, 12.532], [4.432, 2.27, 5.14], [4.62, 2.085, 11.41], [7.929, 3.869, 6.211], [3.529, 5.816, 10.132], [1.358, 0.184, 10.34], [6.676, 9.743, 7.825], [6.801, 7.912, 6.082], [5.627, 1.62, 7.502], [6.175, 0.134, 5.426], [4.6, 6.166, 12.951], [0.434, 5.36, 6.826], [0.163, 8.031, 6.132], [10.196, 8.457, 9.311], [0.576, 9.272, 10.389], [6.345, 3.924, 12.312], [2.013, 6.343, 13.716], [0.928, 6.899, 7.038], [2.892, 5.455, 8.616], [7.207, 5.324, 6.1], [4.39, 0.565, 10.966], [2.263, 3.151, 14.813], [2.704, 5.142, 11.373], [3.133, 3.996, 13.743], [8.696, 10.468, 19.653], [1.685, 0.327, 21.776], [10.43, 8.433, 23.786], [5.194, 6.652, 18.154], [3.54, 7.912, 18.408], [3.433, 1.744, 22.259], [5.191, 3.869, 18.186], [6.821, 1.473, 20.096], [6.934, 0.374, 23.731], [8.732, 3.892, 17.965], [10.431, 6.992, 22.262], [1.543, 9.334, 17.803], [6.824, 2.258, 16.456], [8.716, 5.277, 19.718], [5.181, 8.107, 21.972], [3.372, 9.424, 19.797], [1.688, 10.547, 19.618], [8.509, 1.343, 18.166], [5.182, 9.58, 23.361], [8.693, 5.579, 21.776], [3.432, 0.375, 23.732], [8.679, 8.105, 21.974], [10.452, 2.699, 18.391], [6.953, 9.437, 19.877], [5.037, 1.354, 18.039], [6.928, 8.433, 23.789], [5.182, 2.858, 21.969], [6.933, 5.623, 23.731], [5.182, 4.33, 23.36], [1.659, 5.346, 19.669], [8.716, 9.144, 18.067], [10.435, 5.624, 23.736], [3.432, 5.625, 23.734], [3.433, 8.435, 23.787], [8.693, 0.327, 21.776], [1.684, 5.577, 21.777], [10.434, 0.373, 23.734], [1.485, 0.368, 16.085], [6.994, 4.208, 19.913], [8.682, 2.856, 21.974], [3.502, 6.737, 20.127], [10.466, 6.714, 20.082], [9.018, 5.079, 14.166], [1.681, 8.105, 21.976], [3.734, 8.713, 13.805], [1.62, 7.537, 15.224], [3.43, 6.995, 22.261], [6.93, 6.994, 22.262], [1.682, 9.58, 23.362], [8.97, 2.526, 14.599], [3.4, 4.243, 19.934], [8.677, 6.63, 18.26], [5.187, 0.331, 21.776], [10.434, 3.183, 23.783], [8.682, 9.579, 23.361], [6.93, 3.184, 23.785], [1.685, 2.856, 21.972], [1.684, 4.329, 23.361], [6.94, 7.959, 18.372], [3.434, 3.183, 23.786], [5.231, 9.146, 18.13], [5.207, 5.342, 19.674], [6.931, 1.746, 22.26], [6.914, 6.739, 20.101], [1.857, 1.373, 18.06], [8.686, 4.329, 23.361], [5.168, 10.542, 19.643], [10.462, 1.47, 20.008], [6.914, 2.74, 18.496], [10.434, 1.742, 22.26], [5.183, 5.58, 21.775], [1.605, 3.902, 18.125], [7.14, 5.862, 13.208], [7.253, 7.596, 16.194], [10.446, 7.936, 18.334], [3.532, 10.532, 15.919], [5.67, 9.581, 15.493], [8.362, 1.588, 11.919], [3.425, 7.943, 16.212], [0.791, 3.911, 14.993], [6.392, 1.86, 12.36], [10.41, 4.162, 19.907], [8.135, 9.924, 15.073], [4.915, 8.117, 12.109], [8.483, 1.19, 15.931], [10.373, 1.465, 16.571], [10.486, 9.421, 19.871], [1.054, 9.356, 14.941], [6.673, 8.025, 13.625], [3.386, 2.839, 18.487], [4.962, 1.573, 15.907], [3.438, 1.485, 20.107], [10.563, 7.132, 16.327], [8.817, 5.769, 16.26]]}, "run_times": ["melt and quench of 2 cells with the learned potential PET-MAD, 64 runs (166 atoms): 1,982 to 6,646 s each on 4 vCPUs (AMD EPYC, Intel Xeon).", "r²SCAN relaxation, 126 runs (166 atoms): 110 to 870 s each on 16 vCPUs (AMD EPYC, Intel Xeon).", "HSE06 single point, 4 runs (166 atoms): 451 to 991 s each on 16 vCPUs (AMD EPYC, Intel Xeon)."]}